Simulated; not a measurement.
{"formula": "FeNiSn4", "space_group": "P4/mcc", "property": "orbital make-up of the electronic states", "method": {"name": "r²SCAN, with Löwdin's projections of the states", "program": "our DFT code", "known_error": "In our tests on 61 crystals, our DFT code and VASP agreed within 0.05 eV on a centre and 1 point on a share nine times in ten, but another choice of orbitals often changes a share by 10 to 60% of itself, and typically moves a centre by 0.1 eV, or by 0.3 for an early metal's d and 0.7 for a metal's p."}, "notes": ["Our DFT code projects the states on free atoms' orbitals, made orthogonal by Löwdin's method, and our own script averages over energy, so counts and shares are approximate.", "A shell's centre is the mean energy of the middle 80% of its filled states, over all its element's atoms, and its marks are the means around their 10% and 90% points. Its count includes its share of the bonds, so a formally empty shell has one too.", "Energies are from the Fermi level, and states are counted down to −12 eV, or −17 for Sn 5s and Sn 5p. A shell may have gaps between its marks, so its centre is a mean and needn't be a level. Weight in a distant band can pull a mark far out, and the centre too.", "Densities of states are of both spins, and are converged to about 5%, except beside narrow peaks and in dips. Those at the Fermi level are averaged over about 0.1 eV, so beside a steep edge they take in its tail.", "The rest of the states lies in shells that aren't named, such as most elements' outer s, or in no orbital, as between the atoms. Most metals' empty p shells aren't projected on, so their neighbours' counts and shares take in part of that weight.", "These states are calculated without spin–orbit coupling, which would split Sn 5p.", "The remaining notes are on the crystal's structure and ground state.", "r²SCAN puts the magnetic metals Cr, Fe and Co too low in energy beside many of their compounds, so one that has been made can seem unstable, most of all where that element is among its competing phases. r²SCAN puts grey tin, the reference for Sn, about 0.1 eV per atom too far below white tin, the metal (against the real difference in Mehl et al., arXiv:2010.07168). So a metal's formation energy can be about 0.1 eV too high for each Sn atom, as our fit to measured intermetallics also finds, with a wide scatter. That changes its energy above the hull only where elemental Sn is a competing phase.", "r²SCAN can give a metal moments that are too large, or that the real one lacks, and can choose the wrong order."], "structure": {"cell": {"a": 6.496, "c": 5.403}, "sites": [["Fe", "2a", 0, 0, 0.25], ["Ni", "2c", 0.5, 0.5, 0.25], ["Sn", "8m", 0.1664, 0.3388, 0]], "relaxed_in": "r²SCAN", "starting_structure": "a calculated one from the Alexandria database"}, "values": {"filled_shells": {"Fe 3d": {"electrons_per_atom": 6.9, "centre_eV": -2.54, "lower_mark_eV": -4.3, "upper_mark_eV": -0.7}, "Ni 3d": {"electrons_per_atom": 8.9, "centre_eV": -2.12, "lower_mark_eV": -3.4, "upper_mark_eV": -1.0}, "Sn 5s": {"electrons_per_atom": 1.5, "centre_eV": -7.3, "lower_mark_eV": -10.8, "upper_mark_eV": -2.5}, "Sn 5p": {"electrons_per_atom": 2.6, "centre_eV": -3.94, "lower_mark_eV": -9.0, "upper_mark_eV": -0.9}}, "states_at_the_fermi_level_per_eV_per_atom": 0.31, "mean_states_per_eV_per_atom_in_ranges_from_the_fermi_level": {"−1.5 to 0 eV": 0.69, "−0.3 to 0 eV": 0.34, "0 to 0.3 eV": 0.29, "0 to 1.5 eV": 0.53}, "shares_at_the_fermi_level_percent": {"Sn 5p": 41, "Ni 3d": 19, "Fe 3d": 18, "Sn 5s": 16, "the rest": 5}, "states_at_the_fermi_level_per_eV_per_atom_of_its_element": {"Fe 3d": 0.34, "Ni 3d": 0.36, "Sn 5s": 0.074, "Sn 5p": 0.19}}, "ground_state": {"method": "r²SCAN", "program": "our DFT code", "energy_above_hull_meV_per_atom": 123, "magnetic_order": "ferromagnetic"}, "notes_on_the_results": {"notes": ["Within 1.5 eV of the Fermi level the density of states, per eV and atom and averaged over about 0.1 eV, is highest (1.15) at −1.45 eV. Within 1.5 eV of the Fermi level it is lowest (0.28) at +0.20 eV."]}, "run_times": {"this_property": ["Our DFT code, r²SCAN single point with density of states (12 atoms, 252 k-points, 1,200-point k-mesh for the density of states, spin-polarised): 72 s on 16 vCPUs (AMD EPYC)."]}}